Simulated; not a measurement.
{"material": "amorphous Al₀.₉Sc₀.₁O₁.₅ on Ge", "family": "amorphous insulators on silicon, germanium and other cubic channels", "design": {"channel": "Ge", "host": "Al", "guest": "Sc", "share": 0.1, "nitrogen": 0}, "what": "one cell of amorphous Al₀.₉Sc₀.₁O₁.₅", "formula": "Al45Sc5O75", "method": "Quenched from the melt with the learned potential PET-MAD, which also gave the vibrations, and relaxed with its cell in r²SCAN (our DFT code). The gap with vibrations is from one snapshot, so its difference from the gap at rest is noisy. A gap is at Γ. It passes over one filled level for every 20 anions, and up to as many empty ones that are spread over fewer than ten atoms. Our DFT code is version 0.2.0, and VASP is version 6.6.1, in our patched build r10. PET-MAD gives forces in two ways, as the gradient of its energy and by a quicker direct prediction, which needn't agree with it. This cell was quenched with the gradient, and the glasses in the method's own check against measurements with the direct forces. The optical permittivity is from r²SCAN in VASP.", "check_against_measurements": {"summary": "This method failed its check, against internal photoemission from one group on 12 channels and photoemission from seven groups on silicon. Between channels, a change in the insulator's conduction edge over the channel's valence edge was 0.68 eV off (root mean square), where 0.5 was allowed and predicting no change gives 0.70. A change of insulator was 0.69 eV off for electrons, against 0.64, and 0.87 for holes, against 0.92. Without silica, both were about twice as far off as predicting no change. Against internal photoemission, the conduction edges of insulators other than silica lay 0.5 eV too low on silicon, on average, and 0.5 eV too high on germanium. Barriers for holes were 0.7 eV too high on average, and Al₂O₃'s and HfO₂'s on silicon 0.9 to 2.3 eV too high. Nine of the alloy channels weren't compared, SiGe among them. The channel's gap, which the barrier for electrons subtracts, is unchecked, as are the density, the permittivity and the bonds.", "properties": {}}, "caveats": ["By our own rule, a cell is partly crystallised if its cations' strongest Bragg peak is over half a perfect crystal's. Glassy ones have 0.15 to 0.4 of it, and some lie between.", "The hybrid's gaps of these glasses can miss those of real films by about 2 eV either way. Silica's is 9.9 eV against a measured 8.9 (Afanas'ev and Stesmans, 2000)."], "quench_ps": 13.8, "partly_crystallised": false, "density_g_cm3": 3.102, "optical_permittivity_zz": 2.863, "gap_ev": {"r2scan": 4.639, "hse06": 5.73, "dielectric_dependent_pbe0": 7.467, "dielectric_dependent_pbe0_with_vibrations": 7.095}, "cations": {"Al": {"anions_around": 4.556, "median_bond_angstrom": 1.811}, "Sc": {"anions_around": 6.4, "median_bond_angstrom": 2.152}}, "largest_force_left_ev_angstrom": 0.023, "structure_from_learned_potential": {"lattice_angstrom": [[11.232, 0.0, 0.0], [0.0, 11.232, 0.0], [0.0, 0.0, 11.232]], "sites_fractional": [["O", 0.5355, 0.1187, 0.9739], ["O", 0.3503, 0.9444, 0.5791], ["O", 0.2469, 0.7364, 0.4396], ["O", 0.4261, 0.9448, 0.832], ["Al", 0.1409, 0.791, 0.7703], ["Al", 0.0375, 0.2479, 0.4538], ["Al", 0.4506, 0.0612, 0.5619], ["Al", 0.6876, 0.6678, 0.2904], ["O", 0.7497, 0.3223, 0.2051], ["O", 0.3145, 0.3029, 0.4672], ["Al", 0.1821, 0.6839, 0.2884], ["Al", 0.598, 0.3996, 0.189], ["Sc", 0.5973, 0.0432, 0.8129], ["O", 0.6998, 0.7677, 0.419], ["O", 0.1142, 0.8341, 0.25], ["O", 0.2599, 0.0953, 0.8726], ["O", 0.3887, 0.5435, 0.6592], ["Al", 0.1059, 0.767, 0.5008], ["Al", 0.6151, 0.1447, 0.3489], ["Al", 0.339, 0.4552, 0.7759], ["O", 0.9572, 0.5335, 0.9826], ["Al", 0.9821, 0.5179, 0.4287], ["Al", 0.7723, 0.2744, 0.052], ["Al", 0.896, 0.3382, 0.2491], ["O", 0.6921, 0.9065, 0.0333], ["Al", 0.1851, 0.1669, 0.212], ["Al", 0.3628, 0.1299, 0.9948], ["Al", 0.9328, 0.6842, 0.9071], ["O", 0.5408, 0.2851, 0.2853], ["O", 0.6571, 0.5148, 0.3023], ["O", 0.3241, 0.1187, 0.2662], ["O", 0.5514, 0.6489, 0.7725], ["O", 0.9731, 0.095, 0.4542], ["Al", 0.9601, 0.3861, 0.9248], ["O", 0.1156, 0.2596, 0.3176], ["Sc", 0.6836, 0.4283, 0.4629], ["O", 0.775, 0.1189, 0.0683], ["O", 0.0676, 0.6465, 0.1654], ["Al", 0.5373, 0.3006, 0.9094], ["Sc", 0.8682, 0.9631, 0.9631], ["O", 0.9165, 0.8411, 0.8332], ["O", 0.7629, 0.6864, 0.943], ["O", 0.2719, 0.4972, 0.9082], ["Al", 0.96, 0.7614, 0.2168], ["Al", 0.2393, 0.3571, 0.9897], ["Al", 0.8003, 0.8978, 0.4321], ["Al", 0.3088, 0.4913, 0.2011], ["O", 0.116, 0.206, 0.593], ["Al", 0.115, 0.1399, 0.9232], ["O", 0.7154, 0.4941, 0.7475], ["O", 0.3852, 0.2867, 0.9726], ["O", 0.4657, 0.5024, 0.1517], ["O", 0.1044, 0.3076, 0.9041], ["O", 0.2911, 0.747, 0.7739], ["O", 0.1807, 0.4553, 0.1018], ["O", 0.9534, 0.8356, 0.0739], ["O", 0.2091, 0.1956, 0.0604], ["O", 0.3589, 0.1421, 0.6637], ["Al", 0.4558, 0.66, 0.1231], ["O", 0.8919, 0.2843, 0.3965], ["Al", 0.3984, 0.2422, 0.3407], ["Al", 0.0951, 0.9191, 0.0941], ["Al", 0.4172, 0.692, 0.7022], ["O", 0.6265, 0.2225, 0.7936], ["O", 0.6281, 0.3488, 0.0315], ["O", 0.9543, 0.4791, 0.277], ["O", 0.8573, 0.4988, 0.5276], ["Al", 0.2715, 0.2527, 0.6042], ["O", 0.81, 0.7027, 0.1973], ["O", 0.7763, 0.0423, 0.829], ["O", 0.2331, 0.3528, 0.7157], ["O", 0.3839, 0.9883, 0.0791], ["O", 0.593, 0.7168, 0.1692], ["O", 0.8849, 0.6353, 0.7567], ["Al", 0.369, 0.8303, 0.4694], ["O", 0.4854, 0.4109, 0.8102], ["O", 0.9511, 0.3413, 0.0974], ["O", 0.0828, 0.4062, 0.4805], ["Al", 0.2079, 0.3846, 0.3777], ["Al", 0.3044, 0.0043, 0.7405], ["O", 0.0061, 0.153, 0.7821], ["O", 0.3049, 0.6578, 0.1758], ["Al", 0.7175, 0.7581, 0.0747], ["O", 0.7369, 0.0391, 0.4032], ["O", 0.0901, 0.0427, 0.2139], ["O", 0.8112, 0.1965, 0.634], ["O", 0.4766, 0.124, 0.4257], ["Sc", 0.2246, 0.6581, 0.9901], ["Al", 0.4208, 0.9969, 0.2368], ["Al", 0.8603, 0.4965, 0.686], ["O", 0.8784, 0.9056, 0.5737], ["Al", 0.024, 0.5, 0.1295], ["Al", 0.5572, 0.4911, 0.6871], ["Al", 0.0451, 0.9617, 0.3415], ["Al", 0.0821, 0.2955, 0.7344], ["O", 0.8389, 0.2873, 0.9061], ["O", 0.0334, 0.0298, 0.9908], ["O", 0.0487, 0.7541, 0.6445], ["Al", 0.6441, 0.223, 0.6308], ["Al", 0.842, 0.1788, 0.7894], ["O", 0.9095, 0.8798, 0.3225], ["O", 0.0275, 0.6682, 0.4061], ["Al", 0.7069, 0.6495, 0.7961], ["O", 0.576, 0.3593, 0.597], ["O", 0.3137, 0.3449, 0.2547], ["O", 0.4177, 0.8792, 0.3327], ["O", 0.5878, 0.0688, 0.6328], ["O", 0.2108, 0.8511, 0.0055], ["Al", 0.8854, 0.7886, 0.6862], ["Al", 0.3629, 0.8753, 0.965], ["O", 0.4763, 0.7609, 0.5667], ["O", 0.0889, 0.6954, 0.8836], ["O", 0.6139, 0.567, 0.5457], ["Al", 0.8217, 0.1584, 0.4722], ["O", 0.2189, 0.5306, 0.3287], ["O", 0.1563, 0.9456, 0.7302], ["Al", 0.6376, 0.0483, 0.0804], ["Al", 0.6277, 0.7192, 0.556], ["Sc", 0.0306, 0.0137, 0.615], ["O", 0.7258, 0.7591, 0.6727], ["O", 0.4149, 0.7302, 0.9913], ["O", 0.6834, 0.2375, 0.4616], ["O", 0.5718, 0.0528, 0.2215], ["O", 0.109, 0.9228, 0.4792], ["O", 0.9674, 0.4018, 0.7519]]}, "structure_after_r2scan": {"lattice_angstrom": [[11.218, 0.181, -0.007], [0.181, 11.363, -0.125], [-0.007, -0.125, 11.087]], "sites_fractional": [["O", 0.5314, 0.1094, 0.9736], ["O", 0.3501, 0.9496, 0.5742], ["O", 0.2489, 0.7365, 0.4428], ["O", 0.4294, 0.9415, 0.825], ["Al", 0.1375, 0.7983, 0.7848], ["Al", 0.0381, 0.2501, 0.4519], ["Al", 0.4514, 0.0622, 0.56], ["Al", 0.6916, 0.6652, 0.2903], ["O", 0.7559, 0.335, 0.1879], ["O", 0.318, 0.3044, 0.4679], ["Al", 0.1814, 0.6831, 0.2934], ["Al", 0.5973, 0.4002, 0.1884], ["Sc", 0.5986, 0.0422, 0.8096], ["O", 0.7015, 0.7674, 0.421], ["O", 0.1159, 0.8324, 0.2516], ["O", 0.2588, 0.0907, 0.8698], ["O", 0.3853, 0.552, 0.6576], ["Al", 0.108, 0.7675, 0.5083], ["Al", 0.6163, 0.1399, 0.3482], ["Al", 0.334, 0.4624, 0.7696], ["O", 0.9572, 0.5316, 0.9836], ["Al", 0.9834, 0.5218, 0.4316], ["Al", 0.7507, 0.2637, 0.0445], ["Al", 0.8993, 0.3443, 0.242], ["O", 0.6915, 0.9021, 0.0302], ["Al", 0.185, 0.1616, 0.2114], ["Al", 0.3619, 0.1252, 0.9916], ["Al", 0.9338, 0.6764, 0.9053], ["O", 0.5464, 0.2806, 0.2792], ["O", 0.6595, 0.5153, 0.3029], ["O", 0.3273, 0.1194, 0.2644], ["O", 0.5507, 0.653, 0.773], ["O", 0.976, 0.0964, 0.4539], ["Al", 0.9585, 0.381, 0.935], ["O", 0.1223, 0.2592, 0.3187], ["Sc", 0.6868, 0.4283, 0.4637], ["O", 0.7645, 0.1141, 0.0727], ["O", 0.0681, 0.6468, 0.1672], ["Al", 0.5257, 0.3049, 0.9011], ["Sc", 0.8672, 0.9631, 0.9659], ["O", 0.9171, 0.8371, 0.8382], ["O", 0.7655, 0.6843, 0.9433], ["O", 0.2685, 0.4985, 0.9067], ["Al", 0.9613, 0.7647, 0.2167], ["Al", 0.2386, 0.359, 0.9851], ["Al", 0.7995, 0.8966, 0.4352], ["Al", 0.3124, 0.4921, 0.2045], ["O", 0.1181, 0.2083, 0.5916], ["Al", 0.1153, 0.1383, 0.9241], ["O", 0.7159, 0.4974, 0.7504], ["O", 0.3788, 0.2808, 0.9603], ["O", 0.4679, 0.5041, 0.1548], ["O", 0.1063, 0.3054, 0.9027], ["O", 0.292, 0.7568, 0.7825], ["O", 0.1874, 0.4591, 0.1023], ["O", 0.9541, 0.8434, 0.079], ["O", 0.2102, 0.1921, 0.0605], ["O", 0.3591, 0.143, 0.665], ["Al", 0.4556, 0.66, 0.1267], ["O", 0.8922, 0.2826, 0.3876], ["Al", 0.4025, 0.2427, 0.3375], ["Al", 0.0946, 0.921, 0.0938], ["Al", 0.4153, 0.6974, 0.7037], ["O", 0.617, 0.2212, 0.7929], ["O", 0.612, 0.3421, 0.0284], ["O", 0.9523, 0.4839, 0.279], ["O", 0.8575, 0.498, 0.5276], ["Al", 0.2721, 0.2533, 0.6032], ["O", 0.8123, 0.7055, 0.1981], ["O", 0.7795, 0.0461, 0.8281], ["O", 0.2312, 0.3576, 0.7133], ["O", 0.3805, 0.9819, 0.0735], ["O", 0.5945, 0.7139, 0.1691], ["O", 0.8869, 0.6339, 0.7526], ["Al", 0.3681, 0.8312, 0.4671], ["O", 0.4813, 0.4193, 0.8078], ["O", 0.9754, 0.3463, 0.1006], ["O", 0.082, 0.4067, 0.4806], ["Al", 0.2098, 0.3851, 0.378], ["Al", 0.3042, 0.0029, 0.7356], ["O", 0.0085, 0.1531, 0.7805], ["O", 0.3053, 0.6572, 0.1822], ["Al", 0.7172, 0.7573, 0.0756], ["O", 0.7397, 0.0385, 0.4025], ["O", 0.0933, 0.0399, 0.2171], ["O", 0.8107, 0.1967, 0.6337], ["O", 0.4791, 0.1283, 0.4267], ["Sc", 0.2236, 0.6557, 0.996], ["Al", 0.4183, 0.992, 0.2321], ["Al", 0.86, 0.4944, 0.6875], ["O", 0.8767, 0.9053, 0.5781], ["Al", 0.0289, 0.5008, 0.132], ["Al", 0.5575, 0.4966, 0.6884], ["Al", 0.0459, 0.9605, 0.3443], ["Al", 0.0828, 0.2958, 0.7348], ["O", 0.8386, 0.2824, 0.9137], ["O", 0.0309, 0.0332, 0.991], ["O", 0.0507, 0.7574, 0.6525], ["Al", 0.6432, 0.2233, 0.6286], ["Al", 0.8464, 0.1779, 0.7893], ["O", 0.9113, 0.88, 0.3267], ["O", 0.0297, 0.669, 0.4136], ["Al", 0.7066, 0.652, 0.7958], ["O", 0.5818, 0.3637, 0.5984], ["O", 0.3194, 0.3476, 0.2547], ["O", 0.415, 0.8774, 0.3291], ["O", 0.5905, 0.0691, 0.6286], ["O", 0.2052, 0.8519, 0.9956], ["Al", 0.886, 0.788, 0.6882], ["Al", 0.3594, 0.8688, 0.9534], ["O", 0.4751, 0.7629, 0.5673], ["O", 0.0891, 0.6902, 0.8864], ["O", 0.615, 0.5694, 0.5467], ["Al", 0.824, 0.1598, 0.4672], ["O", 0.218, 0.5304, 0.3326], ["O", 0.1551, 0.9467, 0.7306], ["Al", 0.6311, 0.0404, 0.08], ["Al", 0.6275, 0.7201, 0.5574], ["Sc", 0.0273, 0.0137, 0.6184], ["O", 0.7249, 0.7615, 0.6756], ["O", 0.4109, 0.7271, 0.9948], ["O", 0.6845, 0.2378, 0.4579], ["O", 0.5686, 0.044, 0.2232], ["O", 0.108, 0.9205, 0.4836], ["O", 0.961, 0.3956, 0.7558]]}, "run_times": ["r²SCAN and HSE06 on the channel's crystal in our DFT code (8 atoms): 44 s on 16 vCPUs (Intel Xeon).", "melt and quench of the insulator on the channel with PET-MAD, 10 runs (254 atoms): 1,307 to 1,928 s each on 16 vCPUs (AMD EPYC).", "r²SCAN relaxation of the stack in our DFT code, 10 runs (254 atoms): 185 to 404 s each on 16 vCPUs (AMD EPYC, Intel Xeon).", "melt, quench and vibrations of the glass with PET-MAD, on its energy's gradient, 6 runs (125 atoms): 2,994 to 4,761 s each on 4 vCPUs (AMD EPYC, Intel Xeon).", "r²SCAN relaxation of the glass in our DFT code, 6 runs (125 atoms): 98 to 219 s each on 16 vCPUs (AMD EPYC).", "levels of the glass in our DFT code, once with HSE06 and twice with dielectric-dependent PBE0, 6 runs (125 atoms): 138 to 210 s each on 16 vCPUs (AMD EPYC)."]}